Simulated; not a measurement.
{"formula": "NH4AgMoS4", "space_group": "I-4", "property": "Seebeck coefficient against doping and temperature", "of": {"carriers": "holes"}, "method": {"name": "Boltzmann equation at a constant relaxation time, on HSE06's bands with spin–orbit coupling, as our own script fitted them to its levels and r²SCAN's", "program": "The DFT code and BoltzTraP2 26.3.1", "known_error": "In our only tests with gaps over 1 eV in r²SCAN, on three oxides and TiCoSb, whose gaps reach 2.2 eV, it fell short of all 14 measured coefficients, typically by a third."}, "notes": ["BoltzTraP2 interpolated the bands from 232 k-points that symmetry leaves distinct, and misses further points near the edges by about 1 meV.", "Each mass is that of one parabolic band with as many holes and the same conductivity or Seebeck coefficient.", "The values without an axis are for grains of all orientations side by side.", "While one sign of carrier conducts, the coefficient depends on how the relaxation time changes with energy, and not on its length. The second set of values has scattering in proportion to the density of states, which in doped crystals missed measurements by more, nearly always falling short, and sometimes had the wrong sign.", "Doping only moves the Fermi level in the static crystal's bands, which is crude at 10²¹ per cm³. Phonon drag and polarons are left out, and whether the crystal can be so doped or so heated isn't calculated.", "The remaining notes are on the crystal's structure and ground state.", "r²SCAN+rVV10 puts Cu's and Ag's filled d levels too high, so such a compound's gap is typically 0.6 to 1.1 eV too narrow, and can close."], "caution": "Some of these results are doubtful; see the notes after them.", "structure": {"cell": {"a": 7.889, "c": 5.778}, "sites": [["Ag", "2a", 0, 0, 0], ["Mo", "2b", 0, 0, 0.5], ["N", "2c", 0, 0.5, 0.25], ["H", "8g", 0.0444, 0.4022, 0.3506], ["S", "8g", 0.121, 0.7976, 0.7069]], "relaxed_in": "r²SCAN+rVV10", "starting_structure": "a calculated one from the Materials Project"}, "values": {"net_doping_per_cm3": [1e+18, 1e+19, 1e+20, 1e+21], "seebeck_coefficient_microvolt_per_K": {"300 K": [715, 517, 319, 121], "600 K": [768, 570, 371, 172], "900 K": [801, 603, 405, 207]}, "seebeck_coefficient_with_scattering_by_density_of_states_microvolt_per_K": {"300 K": [712, 514, 318, 133], "600 K": [772, 574, 376, 176], "900 K": [799, 601, 402, 202]}, "seebeck_coefficient_by_axis_microvolt_per_K": {"a": {"300 K": [692, 494, 296, 100], "600 K": [762, 563, 366, 176], "900 K": [820, 622, 424, 235]}, "c": {"300 K": [721, 523, 325, 126], "600 K": [770, 571, 372, 172], "900 K": [797, 599, 400, 200]}}, "conductivity_over_relaxation_time_1e18_per_ohm_m_s": {"300 K": [0.015, 0.15, 1.5, 14], "600 K": [0.014, 0.14, 1.4, 13], "900 K": [0.013, 0.13, 1.3, 13]}, "conductivity_over_relaxation_time_by_axis_1e18_per_ohm_m_s": {"a": {"300 K": [0.0049, 0.048, 0.47, 3.8], "600 K": [0.0038, 0.038, 0.38, 3.5], "900 K": [0.0037, 0.037, 0.37, 3.6]}, "c": {"300 K": [0.036, 0.36, 3.6, 35], "600 K": [0.034, 0.34, 3.4, 33], "900 K": [0.032, 0.32, 3.2, 31]}}, "fermi_level_below_the_valence_band_top_eV": {"300 K": [-0.16, -0.1, -0.04, 0.04], "600 K": [-0.36, -0.24, -0.12, 0.02], "900 K": [-0.57, -0.4, -0.22, -0.02]}, "conductivity_mass_in_electron_masses": {"300 K": [1.8, 1.8, 1.9, 2.0], "600 K": [2.0, 2.0, 2.0, 2.1], "900 K": [2.1, 2.1, 2.2, 2.2]}, "seebeck_mass_in_electron_masses": {"300 K": [5.6, 5.6, 5.5, 4.6], "600 K": [4.2, 4.2, 4.2, 3.8], "900 K": [3.6, 3.6, 3.6, 3.4]}, "highest_power_factor_over_relaxation_time_1e10_W_per_m_K2_s": {"300 K": 24, "600 K": 40, "900 K": 54}, "doping_at_that_power_factor_per_cm3": {"300 K": 5e+20, "600 K": 9e+20, "900 K": 1e+21}, "seebeck_coefficient_at_that_power_factor_microvolt_per_K": {"300 K": 177, "600 K": 179, "900 K": 207}, "gap_of_these_bands_eV": 2.02}, "ground_state": {"method": "r²SCAN+rVV10", "program": "dft", "energy_above_hull_meV_per_atom": 56, "magnetic_order": "none"}, "notes_on_the_results": {"notes": ["The bands are r²SCAN's, corrected by a fit to HSE06's own levels at 42 k-points. Near the edges the fit misses a point that is left out of it by about 1 meV, on average.", "The bands have a gap of 2.02 eV, against a gap of 1.43 eV in r²SCAN with spin–orbit coupling.", "Within 0.3 eV of their top, the valence bands have maxima at the zone-boundary point k = (0.5, 0, 0.5) (4 valleys) and at a point near k = (0.01, 0, 0.61) (2 valleys, 0.12 eV lower). Here k is in the reciprocal axes of the conventional cell. Valleys with a barrier of under 15 meV between them count as one.", "The highest power factor is sought among the dopings of 10¹⁷ to 10²¹ per cm³ that give the coefficient the carriers' own sign, and leave the Fermi level within 0.5 eV of the gap. At 900 K it is still rising at one of those limits."]}, "run_times": {"this_property": ["r²SCAN single point, 2 runs (11 atoms): 7 s (45 k-points) and 13 s (256 k-points) on 4 vCPUs (AMD EPYC).", "r²SCAN single point with band energies, 4 runs (11 atoms, 45 k-points): from 7 s (bands at 17 k-points) to 16 s (bands at 77 k-points) on 4 vCPUs (AMD EPYC), summing to 43 s.", "r²SCAN+SOC single point with band energies, 4 runs (11 atoms, 45 k-points): from 6 s (bands at 9 k-points) to 33 s (bands at 165 k-points) on 16 vCPUs (AMD EPYC), summing to 60 s.", "r²SCAN+SOC single point with band energies (11 atoms, 45 k-points, bands at 7 k-points): 14 s on 4 vCPUs (AMD EPYC).", "Gaussian-process model of a hybrid's correction to the bands, 3 runs: 1 to 2 s each on 4 vCPUs, summing to 5 s.", "HSE06+SOC single point with band energies, 2 runs (11 atoms, 45 k-points, light settings): 72 s (bands at 18 k-points) and 76 s (bands at 15 k-points) on 16 vCPUs (AMD EPYC).", "BoltzTraP2, band interpolation and Boltzmann transport (11 atoms, 12 bands, 232 irreducible k-points): 6 s on 4 vCPUs (Intel Xeon).", "BoltzTraP2, band interpolation and search for valleys (11 atoms, 12 bands, 232 irreducible k-points): 3 s on 4 vCPUs (Intel Xeon).", "Together these used 62 vCPU-minutes."]}}